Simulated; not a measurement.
{"formula": "Hf2CuGa3", "space_group": "R-3m", "property": "plasma frequency and Fermi velocity", "method": {"name": "r²SCAN", "program": "The DFT code and BoltzTraP2 26.3.1", "known_error": "In our tests on 28 metals, its plasma frequencies missed the measured ones by 13% in the median and were mostly too high, most of all in the magnets Fe and FeSn, at 1.7 and 2.6 times the measured."}, "notes": ["BoltzTraP2 interpolated the bands from 231 irreducible k-points. The sums over the Fermi surface are at 300 K, without spin–orbit coupling. The plasma frequency is Drude's, unscreened. All electrons are taken to have one mean free path λ, which isn't calculated. Correlations that make electrons heavier are left out."], "structure": {"cell": {"a": 5.194, "c": 12.318}, "sites": [["Hf", "6c", 0, 0, 0.3747], ["Cu", "3a", 0, 0, 0], ["Ga", "9d", 0.5, 0, 0.5]], "relaxed_in": "r²SCAN", "starting_structure": "a guess, made by putting other elements into another crystal's structure, and relaxing or resizing it with learned potentials"}, "values": {"plasma_frequency_eV": 3.67, "rms_fermi_velocity_1e5_m_per_s": 3.99, "resistivity_times_mean_free_path_1e-16_ohm_m2": 15.8, "lowest_plasma_frequency_eV": 3.38, "highest_plasma_frequency_eV": 3.81, "resistivity_times_mean_free_path_along_best_axis_1e-16_ohm_m2": 14.9, "resistivity_times_mean_free_path_along_worst_axis_1e-16_ohm_m2": 17.9}, "ground_state": {"method": "r²SCAN", "program": "dft", "energy_above_hull_meV_per_atom": 40, "magnetic_order": "none"}, "notes_on_the_results": {"notes": ["The plasma frequency is 3.81 eV in the ab plane and 3.38 along c, with a root mean square of 3.67. On their own k-mesh, these sums have 0.52 states per eV and atom at the Fermi level.", "The resistivity times λ is 14.9 × 10⁻¹⁶ Ω m² in the ab plane and 17.9 along c, with a harmonic mean of 15.8.", "The remaining notes are on the crystal's structure and ground state.", "The crystal lies 40 meV per atom above another structure of this formula, one from the Materials Project in space group Cm."]}, "run_times": {"this_property": ["r²SCAN single point with band energies, 3 runs (6 atoms, 8×8×8 k-mesh): from 22 s (bands at 85 k-points) to 43 s (bands at 320 k-points) on 4 vCPUs (Intel Xeon), summing to 1.8 min.", "BoltzTraP2, band interpolation and Boltzmann transport, 2 runs (6 atoms, 4 bands): 6 s (85 irreducible k-points) and 6 s (231 irreducible k-points) on 4 vCPUs (AMD EPYC).", "Together these used 7.9 vCPU-minutes."]}}